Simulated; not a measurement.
{"formula": "BaCd2F7", "space_group": "I4/mmm", "property": "Bader charges", "method": {"name": "r²SCAN, with Bader's analysis of the density", "program": "our DFT code", "known_error": "In our tests on over 100 crystals, our DFT code's and VASP's mean charges of an element differed by 0.01 e in the median, and by about 0.3 e at most, in perchlorates, where our DFT code's match a calculation with all the electrons."}, "notes": ["Sites are numbered by element in the order of the structure's list, and are given only where an element's atoms differ by 0.05 e or more.", "A Bader charge is not an oxidation state: in a salt it's usually smaller, and in an alloy it also counts how the atoms share the space.", "Our own script averages the atoms' charges, and gives any maximum of the density on a bond between two like atoms of a non-metal or metalloid to those atoms.", "Electrons between the atoms, as in an electride, count as an atom's unless the density has a maximum there.", "The remaining notes are on the crystal's structure and ground state.", "r²SCAN can give a metal moments that are too large, or that the real one lacks, and can choose the wrong order."], "caution": "The crystal's structure or ground state is in some doubt; see the notes after the results.", "values": {"mean_charges_e": {"Ba": 1.73, "Cd": 1.56, "F": -0.69}, "charges_of_unlike_sites_e": {"F1": -0.63, "F2": -0.73, "F3": -0.7}, "mean_basin_volumes_Å3": {"Ba": 20.8, "Cd": 13.5, "F": 12.7}}, "structure": {"cell": {"a": 3.877, "c": 18.218}, "sites": [["Ba", "2a", 0, 0, 0], ["Cd", "4e", 0, 0, 0.3252], ["F", "2b", 0, 0, 0.5], ["F", "4d", 0, 0.5, 0.25], ["F", "8g", 0, 0.5, 0.1073]], "relaxed_in": "r²SCAN", "starting_structure": "a calculated one from the Alexandria database"}, "ground_state": {"method": "r²SCAN", "program": "our DFT code", "energy_above_hull_meV_per_atom": 51, "magnetic_order": "ferromagnetic"}, "notes_on_the_results": {"notes": ["The remaining notes are on the crystal's structure and ground state.", "The crystal's carriers and moments are those of holes in its anions' p bands. A functional without exact exchange spreads such holes too far, and so can a hybrid on the same symmetric structure. A real crystal would probably trap them, on single anions or in bonds between two, and not be a magnetic metal."]}, "run_times": {"this_property": ["Our DFT code, r²SCAN single point with Bader charges (10 atoms, 784 k-points, spin-polarised): 59 s on 16 vCPUs (Intel Xeon)."]}}